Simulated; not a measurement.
{"formula": "InAlP2", "space_group": "P-4m2", "property": "point defect", "of": {"defect": "In on Al's site"}, "method": {"name": "HSE06 supercell at one k-point, with the atoms relaxed from where r²SCAN left them after a search in PBEsol, and corrected for its size, with r²SCAN's changes of energy in a larger supercell of 96 atoms", "program": "VASP 6.6.1, with our DFT code for the band gap and the permittivities, and pydefect 0.10.1 for the correction", "known_error": "This sort of defect wasn't checked systematically, but donors' levels deeper than 0.1 eV were 0.3 eV from measured ones on average, and anion vacancies' 0.5 eV; those tests had no larger supercell and no relaxation in the hybrid."}, "notes": ["An electron that might trap itself beside it wasn't sought. Only the nearest neighbours are listed, so longer bonds may be left out.", "The remaining notes are on the crystal's structure and ground state.", "The gap in r²SCAN is typically 20 to 30% too narrow, by our tests."], "caution": "The crystal's structure or ground state is in some doubt; see the notes after the results.", "structure": {"cell": {"a": 4.017, "c": 5.693}, "sites": [["In", "1a", 0, 0, 0], ["Al", "1c", 0.5, 0.5, 0.5], ["P", "2g", 0, 0.5, 0.2725]], "relaxed_in": "r²SCAN", "starting_structure": "a calculated one, made by putting other elements into a structure from the Materials Project or the Crystallography Open Database and relaxing it with the learned potential PET-OMat"}, "values": {"host_band_gap_eV": 2.27, "stable_charges": [0], "transition_levels": []}, "ground_state": {"method": "r²SCAN", "program": "our DFT code", "energy_above_hull_meV_per_atom": 14, "magnetic_order": "none"}, "notes_on_the_results": {"notes": ["Charges from +2 to −2 were calculated, in a supercell of 48 atoms whose images lie 10.6 Å apart. There, at one mean-value k-point, away from Γ, VASP relaxed 14 defect structures with PBEsol, and then, with r²SCAN, the best at each charge that the defect held. A relaxation stops, often at its first step in the second functional, once it is predicted to gain under 4 meV more in the first or 8 meV in the second, and that gain is counted. One that runs out of steps may have up to 50 meV left. The size correction (after Kumagai and Oba) uses a static permittivity of 10.9.", "VASP then relaxed the perfect cell and two of the defect's structures in HSE06, on the same lattice. The perfect cell's atoms hardly moved. The valence-band top is the perfect cell's highest level, moved by r²SCAN's step from its k-point to the true top, and the gap of 2.3 eV is HSE06's by our DFT code.", "With r²SCAN, VASP also relaxed the states that are stable or nearly so in a larger supercell, of 96 atoms whose images lie 13.9 Å apart, and corrected them likewise. That changed their energies by −0.02 eV at 0. HSE06 wasn't run in that cell, and its energies at those charges are given the same changes.", "The defect is neutral at every Fermi level, with no level found in the gap. No positive state was found to be stable in the gap. No negative state was found to be stable in the gap.", "Counting from the valence-band top, the study from r²SCAN's energies, in the same gap, has no level in the gap.", "At a charge of 0, it has 4 P at 2.53 Å, where Al had 4 P at 2.39 Å.", "The defect's own relaxation in HSE06 gained 0.03 eV at +2 and 0.01 eV at 0.", "The remaining notes are on the crystal's structure and ground state.", "Another structure of this formula, one from Alexandria in space group I-42d, lies 14 meV per atom below the crystal."]}, "run_times": {"this_property": ["Our DFT code, r²SCAN single point (4 atoms, 96 k-points): 8 s on 4 vCPUs (Intel Xeon Platinum 8259CL).", "Our DFT code, HSE06 single point with band energies (4 atoms, 108 k-points, bands at 2 k-points): 9 s on 16 vCPUs (AMD EPYC).", "Our DFT code, r²SCAN single point with band energies (4 atoms, 245 k-points, bands at 4 k-points): 7 s on 4 vCPUs (AMD EPYC 7R43).", "Our DFT code, r²SCAN DFPT Γ-point phonons, permittivity and Born charges with their ground state (4 atoms, 150 k-points, 700-point k-mesh for the density and further k-points of its own for the field's response): 51 s on 4 vCPUs (Intel Xeon).", "pydefect, finite-size charge corrections, 17 runs: 2 to 3 s each on 4 vCPUs, summing to 36 s.", "Its runs, timed or not, include those on the perfect crystal, and the semilocal search for the defect's structures."]}}